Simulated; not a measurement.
{"subject": "A step of wet etching: the Si–O bond of Si(OH)₂F–OSi(OH)₃, attacked in water by H₂SO₄, with 3 further water molecules", "context": "The cluster is a free molecule that stands for one site of SiO₂, with no lattice to hold it. The etchant is met in hot sulfuric acid. Clusters and etchants are crossed systematically, so this needn't be a workable etch, and one step's rate isn't a film's etch rate.", "cluster_smiles": "O[Si](O)(O)[O:2][Si:1](O)(O)F", "etchant_smiles": "[OH:3]S(O)(=O)=O", "numbered_atoms": "1 is the centre, 2 leaves it, and 3 or an atom like it attacks. Protons on N, O, S and halogens are free to move, so the names are of the starting forms.", "total_charge": 0, "method": {"search": "A learned potential (OrbMol-v2), with a correction for the solvent that we fitted to DFT, searched at random for the complexes, intermediates and saddles, with protons passing directly or by way of the other molecules. It kept only paths on which the named etchant breaks the named bond, though a water may bind the centre too, and which leave the cluster's other bonds whole. So an attack by another of the molecules, on another bond or on a capping group may be faster. Most of that search ran on a quicker network that we taught to copy the potential, which then refined the lowest. All structures are closed shells, so no path by way of radicals, or of the solid's own electrons and holes, was searched.", "structures_and_vibrations": "B3LYP-D4 in PySCF, in a C-PCM continuum of water with SMD's radii (but at least 2 Å for metals), then converged the lowest candidates, followed each saddle downhill to both its ends by relaxations in short steps, and gave the vibrations, by differences of its forces. Its basis is def2-SVP on H to F, and def2-TZVP on heavier atoms without the main groups' f functions, with diffuse functions on N, chalcogens and halogens. Every structure, vibration and energy here is from DFT or beyond. ", "energies": "Final energies are single points by PySCF, in the def2-TZVPD basis with density fitting, in SMD's continuum of water at 25 °C, with SMD18's radii for Br and I and at least 2 Å for each metal. Elements past Kr have def2's scalar-relativistic core potentials, and there is no other relativity, no spin–orbit coupling and no counterpoise correction. The second continuum is C-PCM, with 1.2 times the van der Waals radii (1.32 Å for H, and at least 2.4 Å for metals) and no surface tensions. The values in a vacuum are on the same structures. There most ions with two or more negative charges don't bind their last electrons, which only the basis holds in. CCSD(T) is a composite estimate of its basis limit in a vacuum, with ωB97M-V's solvation energy added: Hartree–Fock in quadruple zeta, MP2's correlation extrapolated from triple and quadruple zeta (both by PySCF), and Psi4's DLPNO-CCSD(T) less its local MP2 in triple zeta, with its normal cut-offs, but for a tight one on pairs and looser ones on triples. The bases are jun-cc-pV(n+d)Z for H, B to F and Al to Cl, cc-pwCVnZ for the d block, and aug-cc-pwCVnZ less its highest diffuse shell for the heavier p block, with core potentials from Cu on. The d block's outer cores and the heavier p block's d shells are correlated, and other cores are frozen. On 14 small reactions of ours, the local approximation was 0.014 eV (0.6% of their mean size) from canonical CCSD(T) on average, and at most 0.04 eV (3%), and bound every complex a little too weakly.", "charges_and_bond_orders": "Charges, Wiberg's bond orders (both in intrinsic atomic orbitals) and frontier levels are ωB97M-V's in SMD. Atoms are numbered by their lines in that point's own structure, and angles are in degrees.", "free_energies": "A free energy adds to each method's energy the zero-point and thermal terms of a rigid rotor and harmonic oscillator, with Grimme's free-rotor entropy for soft modes, at 1 mol/L. Each state is the lowest arrangement that was found for it, with no symmetry number or entropy of conformers, so values are for one bond. Changes of conformer and of hydrogen bonds, the moves of protons away from an intermediate's centre or within the reactants' and products' complexes, and a metal's uptake of water are all taken to be fast.", "barriers_and_rates": "The barrier is the largest rise in free energy along the path, from the separate reactants, their complex, or any intermediate that is reached before that rise's top. B3LYP-D4, with estimated thermal terms, judges which minima off the path are so reached. But where such a minimum seemed deep enough to raise the barrier, and its way in lay within about 30 kJ/mol of that top, ωB97M-V at 25 °C settles it for all methods. Every method's barrier is along the path that is lowest by ωB97M-V, which needn't be its own lowest. Rates are Eyring's, with no tunnelling or recrossing. The continuum is that of pure water at 25 °C at every temperature, which is a rough stand-in for a hot or concentrated bath, and its own entropy is counted in the energy. Bringing molecules together costs a gas's entropy here, so a barrier from the separate reactants probably grows too fast with temperature, by roughly 15 kJ/mol in 100 K, and these rates give no reliable activation energy."}, "known_errors": "These calculations missed their check against measurements, in every method. On 31 measured rates of molecules in water, ωB97M-V's barriers are 13 kJ/mol (17%) off on average, which is over a hundredfold in rate. It orders 49 of 53 clearly different pairs of molecules' rates rightly, but its differences are about as far off as the measured ones are large. Against 19 etch rates of Si, Ge and their compounds, each taken as one site's barrier, it's 27 kJ/mol (30%) off, and orders only 16 of 21 clear pairs rightly, so it doesn't predict selectivities. Its 22 activation energies are 30 kJ/mol (51%) too low on average. No molecule tested an oxidation, fluoride's attack on Si, or any bond of Si or Ge but Si–O, and nothing tested HfO₂, ZrO₂, a low-k film or any III–V compound but AlN. For Si–O bonds, ωB97M-V's barriers are 13 kJ/mol (19%) too high on average for four methylsiloxanes with H₃O⁺ and OH⁻, but 30 (30%) too low against six etch rates of silica. In our own tests, three new searches in place of the one, with an earlier and less thorough way of following them up, moved 102 barriers by 4 kJ/mol (6%) on average, 13 of them by over 10, and by at most 26. Converging and vibrating the structures again in a triple-zeta basis on every atom moved 21 smaller cases' barriers by 1.2 kJ/mol (1.4%) on average, and by at most 4. The forces leave out the grid's response. Adding it, on a finer grid, moved 34 structures' free energies by 0.3 kJ/mol on average (0.4% of a typical barrier), and by at most 3.", "separate_reactants": {"about": "The zero of every level is the cluster alone at 1 mol/L, and the etchant together with its waters at 1 mol/L, each in the continuum. That leaves out the coming together of HSO₄⁻ and H₃O⁺ from a dilute bath, whose free energy is +21 kJ/mol by ωB97M-V at 1 mol/L, from three waters round each.", "cluster": {"centre": "Si6", "centre's_charge": 2.04, "centre's_neighbours": [{"atoms": "Si6–O5", "group": "O(Si), which leaves", "length_ang": 1.609, "bond_order": 0.73, "charge": -1.03, "hydrogen_bonds_accepted": 0}, {"atoms": "Si6–O7", "group": "OH", "length_ang": 1.621, "bond_order": 0.78, "charge": -0.91, "hydrogen_bonds_accepted": 0, "angle_from_the_leaving_atom": 114}, {"atoms": "Si6–O8", "group": "OH", "length_ang": 1.618, "bond_order": 0.78, "charge": -0.91, "hydrogen_bonds_accepted": 0, "angle_from_the_leaving_atom": 109}, {"atoms": "Si6–F9", "group": "F", "length_ang": 1.608, "bond_order": 0.63, "charge": -0.58, "hydrogen_bonds_accepted": 0, "angle_from_the_leaving_atom": 106}], "highest_filled_eV": -11.588, "lowest_empty_eV": 0.46, "imaginary_modes_counted_as_real_per_cm": ["20i"]}, "etchant_with_its_waters": {"molecules": "HSO₄⁻ + H₃O⁺ + 2 H₂O", "highest_filled_eV": -10.471, "imaginary_modes_counted_as_real_per_cm": ["7i"]}}, "mechanism": "associative: the centre takes a new group, and the bond breaks afterwards", "lowest_path_found": [{"point": "the reactants' complex", "molecules": "Si₂H₅O₆F + HSO₄⁻ + H₃O⁺ + 2 H₂O", "free_energy_at_25_C_kJ_per_mol": {"ωB97M-V": 7.5, "PBE0-D3(BJ)": -0.6, "r²SCAN-D4": 0.8, "LC-ωPBE-D3(BJ)": 8.6, "ωB97M-V in C-PCM": 1.1}, "energy_without_thermal_terms_by_ωB97M-V_kJ_per_mol": -73.6, "centre": "Si6", "centre's_charge": 2.02, "centre's_neighbours": [{"atoms": "Si6–O5", "group": "O(Si), which leaves", "length_ang": 1.614, "bond_order": 0.73, "charge": -1.02, "hydrogen_bonds_accepted": 0}, {"atoms": "Si6–O7", "group": "OH", "length_ang": 1.619, "bond_order": 0.78, "charge": -0.92, "hydrogen_bonds_accepted": 0, "angle_from_the_leaving_atom": 114}, {"atoms": "Si6–O8", "group": "OH", "length_ang": 1.627, "bond_order": 0.75, "charge": -0.89, "hydrogen_bonds_accepted": 1, "angle_from_the_leaving_atom": 112}, {"atoms": "Si6–F9", "group": "F", "length_ang": 1.601, "bond_order": 0.64, "charge": -0.58, "hydrogen_bonds_accepted": 0, "angle_from_the_leaving_atom": 106}]}, {"point": "saddle 1", "what": "Between the two ends of its descents, Si6–O14 forms and H22 moves from O13 to O17.", "unstable_mode_per_cm": "706i", "that_mode_mostly_changes": ["O13–H22", "O17–H22"], "free_energy_at_25_C_kJ_per_mol": {"ωB97M-V": 40.7, "PBE0-D3(BJ)": 36.8, "r²SCAN-D4": 31.8, "LC-ωPBE-D3(BJ)": 39.3, "ωB97M-V in C-PCM": 37.7}, "energy_without_thermal_terms_by_ωB97M-V_kJ_per_mol": -34.9, "note": "By ωB97M-V, with the thermal terms, it lies under a neighbouring minimum, and so is no barrier from that side.", "centre": "Si6", "centre's_charge": 1.94, "centre's_neighbours": [{"atoms": "Si6–O5", "group": "O(Si), which leaves", "length_ang": 1.65, "bond_order": 0.67, "charge": -1.02, "hydrogen_bonds_accepted": 0}, {"atoms": "Si6–O7", "group": "OH", "length_ang": 1.642, "bond_order": 0.77, "charge": -0.92, "hydrogen_bonds_accepted": 0, "angle_from_the_leaving_atom": 120}, {"atoms": "Si6–O8", "group": "OH", "length_ang": 1.677, "bond_order": 0.67, "charge": -0.86, "hydrogen_bonds_accepted": 1, "angle_from_the_leaving_atom": 118}, {"atoms": "Si6–F9", "group": "F", "length_ang": 1.666, "bond_order": 0.54, "charge": -0.63, "hydrogen_bonds_accepted": 0, "angle_from_the_leaving_atom": 95}, {"atoms": "Si6–O14", "group": "O(S)", "length_ang": 1.986, "bond_order": 0.34, "charge": -0.96, "hydrogen_bonds_accepted": 0, "angle_from_the_leaving_atom": 85}], "other_changing_bonds": [{"atoms": "O13–H22", "length_ang": 1.224, "bond_order": 0.41}, {"atoms": "O17–H22", "length_ang": 1.196, "bond_order": 0.42}]}, {"point": "intermediate 1", "what": "an adduct", "molecules": "Si₂H₅SO₁₀F²⁻ + 2 H₃O⁺ + H₂O", "free_energy_at_25_C_kJ_per_mol": {"ωB97M-V": 48.0, "PBE0-D3(BJ)": 45.2, "r²SCAN-D4": 41.5, "LC-ωPBE-D3(BJ)": 46.9, "ωB97M-V in C-PCM": 53.1}, "energy_without_thermal_terms_by_ωB97M-V_kJ_per_mol": -41.0, "centre": "Si6", "centre's_charge": 1.93, "centre's_neighbours": [{"atoms": "Si6–O5", "group": "O(Si), which leaves", "length_ang": 1.654, "bond_order": 0.67, "charge": -1.02, "hydrogen_bonds_accepted": 0}, {"atoms": "Si6–O7", "group": "OH", "length_ang": 1.642, "bond_order": 0.77, "charge": -0.92, "hydrogen_bonds_accepted": 0, "angle_from_the_leaving_atom": 122}, {"atoms": "Si6–O8", "group": "OH", "length_ang": 1.712, "bond_order": 0.61, "charge": -0.82, "hydrogen_bonds_accepted": 2, "angle_from_the_leaving_atom": 116}, {"atoms": "Si6–F9", "group": "F", "length_ang": 1.673, "bond_order": 0.53, "charge": -0.64, "hydrogen_bonds_accepted": 0, "angle_from_the_leaving_atom": 93}, {"atoms": "Si6–O14", "group": "O(S)", "length_ang": 1.901, "bond_order": 0.4, "charge": -0.97, "hydrogen_bonds_accepted": 0, "angle_from_the_leaving_atom": 87}]}, {"point": "saddle 2", "what": "Between the two ends of its descents, H27 moves from O17 to O5.", "unstable_mode_per_cm": "575i", "that_mode_mostly_changes": ["O17–H27", "O5–H27"], "free_energy_at_25_C_kJ_per_mol": {"ωB97M-V": 71.2, "PBE0-D3(BJ)": 69.3, "r²SCAN-D4": 64.2, "LC-ωPBE-D3(BJ)": 70.9, "ωB97M-V in C-PCM": 71.7}, "energy_without_thermal_terms_by_ωB97M-V_kJ_per_mol": -8.8, "centre": "Si6", "centre's_charge": 1.93, "centre's_neighbours": [{"atoms": "Si6–O5", "group": "OH(Si), which leaves", "length_ang": 1.916, "bond_order": 0.38, "charge": -0.92, "hydrogen_bonds_accepted": 0}, {"atoms": "Si6–O7", "group": "OH", "length_ang": 1.648, "bond_order": 0.75, "charge": -0.9, "hydrogen_bonds_accepted": 0, "angle_from_the_leaving_atom": 89}, {"atoms": "Si6–O8", "group": "OH", "length_ang": 1.658, "bond_order": 0.71, "charge": -0.89, "hydrogen_bonds_accepted": 0, "angle_from_the_leaving_atom": 84}, {"atoms": "Si6–F9", "group": "F", "length_ang": 1.671, "bond_order": 0.54, "charge": -0.63, "hydrogen_bonds_accepted": 0, "angle_from_the_leaving_atom": 179}, {"atoms": "Si6–O10", "group": "O(S)", "length_ang": 1.7, "bond_order": 0.59, "charge": -0.95, "hydrogen_bonds_accepted": 0, "angle_from_the_leaving_atom": 87}], "other_changing_bonds": [{"atoms": "O5–H27", "length_ang": 1.18, "bond_order": 0.44}, {"atoms": "O17–H27", "length_ang": 1.247, "bond_order": 0.39}]}, {"point": "intermediate 2", "what": "an adduct", "molecules": "Si₂H₆SO₁₀F⁻ + H₃O⁺ + 2 H₂O", "free_energy_at_25_C_kJ_per_mol": {"ωB97M-V": 68.7, "PBE0-D3(BJ)": 69.6, "r²SCAN-D4": 66.7, "LC-ωPBE-D3(BJ)": 70.5, "ωB97M-V in C-PCM": 63.0}, "energy_without_thermal_terms_by_ωB97M-V_kJ_per_mol": -14.6, "centre": "Si6", "centre's_charge": 1.94, "centre's_neighbours": [{"atoms": "Si6–O5", "group": "OH(Si), which leaves", "length_ang": 1.979, "bond_order": 0.33, "charge": -0.85, "hydrogen_bonds_accepted": 0}, {"atoms": "Si6–O7", "group": "OH", "length_ang": 1.644, "bond_order": 0.75, "charge": -0.91, "hydrogen_bonds_accepted": 0, "angle_from_the_leaving_atom": 83}, {"atoms": "Si6–O8", "group": "OH", "length_ang": 1.651, "bond_order": 0.72, "charge": -0.89, "hydrogen_bonds_accepted": 0, "angle_from_the_leaving_atom": 83}, {"atoms": "Si6–F9", "group": "F", "length_ang": 1.67, "bond_order": 0.55, "charge": -0.63, "hydrogen_bonds_accepted": 0, "angle_from_the_leaving_atom": 177}, {"atoms": "Si6–O10", "group": "O(S)", "length_ang": 1.684, "bond_order": 0.62, "charge": -0.95, "hydrogen_bonds_accepted": 0, "angle_from_the_leaving_atom": 90}]}, {"point": "saddle 3", "what": "Between the two ends of its descents, Si6–O5 breaks.", "unstable_mode_per_cm": "134i", "that_mode_mostly_changes": ["O5–Si6"], "free_energy_at_25_C_kJ_per_mol": {"ωB97M-V": 68.7, "PBE0-D3(BJ)": 70.9, "r²SCAN-D4": 67.8, "LC-ωPBE-D3(BJ)": 73.3, "ωB97M-V in C-PCM": 62.4}, "energy_without_thermal_terms_by_ωB97M-V_kJ_per_mol": -10.2, "centre": "Si6", "centre's_charge": 1.97, "centre's_neighbours": [{"atoms": "Si6–O5", "group": "OH(Si), which leaves", "length_ang": 2.284, "bond_order": 0.19, "charge": -0.87, "hydrogen_bonds_accepted": 0}, {"atoms": "Si6–O7", "group": "OH", "length_ang": 1.629, "bond_order": 0.77, "charge": -0.9, "hydrogen_bonds_accepted": 0, "angle_from_the_leaving_atom": 79}, {"atoms": "Si6–O8", "group": "OH", "length_ang": 1.636, "bond_order": 0.75, "charge": -0.89, "hydrogen_bonds_accepted": 1, "angle_from_the_leaving_atom": 78}, {"atoms": "Si6–F9", "group": "F", "length_ang": 1.639, "bond_order": 0.58, "charge": -0.61, "hydrogen_bonds_accepted": 0, "angle_from_the_leaving_atom": 178}, {"atoms": "Si6–O10", "group": "O(S)", "length_ang": 1.659, "bond_order": 0.66, "charge": -0.95, "hydrogen_bonds_accepted": 0, "angle_from_the_leaving_atom": 85}]}, {"point": "the products' complex", "molecules": "SiH₂SO₆F⁻ + SiH₄O₄ + H₃O⁺ + 2 H₂O", "free_energy_at_25_C_kJ_per_mol": {"ωB97M-V": 41.7, "PBE0-D3(BJ)": 34.5, "r²SCAN-D4": 34.4, "LC-ωPBE-D3(BJ)": 44.1, "ωB97M-V in C-PCM": 36.0}, "energy_without_thermal_terms_by_ωB97M-V_kJ_per_mol": -37.4, "centre": "Si6", "centre's_charge": 2.01, "centre's_neighbours": [{"atoms": "Si6–O5", "group": "OH(Si), which leaves", "length_ang": 3.686, "bond_order": 0, "charge": -0.89, "hydrogen_bonds_accepted": 1}, {"atoms": "Si6–O7", "group": "OH", "length_ang": 1.613, "bond_order": 0.79, "charge": -0.91, "hydrogen_bonds_accepted": 1}, {"atoms": "Si6–O8", "group": "OH", "length_ang": 1.603, "bond_order": 0.82, "charge": -0.92, "hydrogen_bonds_accepted": 0}, {"atoms": "Si6–F9", "group": "F", "length_ang": 1.599, "bond_order": 0.63, "charge": -0.58, "hydrogen_bonds_accepted": 0}, {"atoms": "Si6–O14", "group": "O(S)", "length_ang": 1.659, "bond_order": 0.66, "charge": -0.95, "hydrogen_bonds_accepted": 0}]}], "barrier": {"at_25_C_kJ_per_mol": {"ωB97M-V": 71.2, "PBE0-D3(BJ)": 71.5, "r²SCAN-D4": 67.8, "LC-ωPBE-D3(BJ)": 73.3, "ωB97M-V in C-PCM": 71.7}, "range_over_the_methods_kJ_per_mol": 5.5, "that_range_as_percent_of_ωB97M-V's_barrier": 8, "by_ωB97M-V_it_runs": "from the separate reactants to saddle 2", "its_parts_by_ωB97M-V_kJ_per_mol": {"energy_in_a_vacuum": -60.0, "the_continuum": 51.2, "zero_point_energy": 12.4, "thermal_enthalpy": -7.0, "minus_T_times_entropy": 74.5}, "the_same_rise_by_the_structures'_B3LYP-D4_kJ_per_mol": 60.8}, "rates": [{"celsius": 25, "barrier_by_ωB97M-V_kJ_per_mol": 71.2, "log10_of_the_rate_per_second_with_1_mol_per_L_of_etchant_with_its_parts_together": {"ωB97M-V": 0.3, "PBE0-D3(BJ)": 0.3, "r²SCAN-D4": 0.9, "LC-ωPBE-D3(BJ)": 0.0, "ωB97M-V in C-PCM": 0.2}}, {"celsius": 80, "barrier_by_ωB97M-V_kJ_per_mol": 84.5, "log10_of_the_rate_per_second_with_1_mol_per_L_of_etchant_with_its_parts_together": {"ωB97M-V": 0.4, "PBE0-D3(BJ)": 0.5, "r²SCAN-D4": 1.0, "LC-ωPBE-D3(BJ)": 0.2, "ωB97M-V in C-PCM": 0.3}}, {"celsius": 160, "barrier_by_ωB97M-V_kJ_per_mol": 103.8, "log10_of_the_rate_per_second_with_1_mol_per_L_of_etchant_with_its_parts_together": {"ωB97M-V": 0.4, "PBE0-D3(BJ)": 0.7, "r²SCAN-D4": 1.1, "LC-ωPBE-D3(BJ)": 0.4, "ωB97M-V in C-PCM": 0.4}}], "net_reaction": {"about": "That bond's reaction with the neutral reagent, between separate molecules in the continuum with no explicit water, each at 1 mol/L but for water, which is pure. Against eight measured equilibria, ωB97M-V's net reactions are 28 kJ/mol (109%) too favourable for the four in which HF replaces a borate's OH, and 6 (47%) off on average for the rest.", "smiles": "O=S(=O)(O)O + O[Si](O)(O)O[Si](O)(O)F >> O=S(=O)(O)O[Si](O)(O)F + O[Si](O)(O)O", "free_energy_at_25_C_kJ_per_mol": {"ωB97M-V": 27.6, "PBE0-D3(BJ)": 27.9, "r²SCAN-D4": 27.7, "LC-ωPBE-D3(BJ)": 27.6, "CCSD(T)": 28.1, "ωB97M-V in C-PCM": 28.4}, "energy_without_thermal_terms_by_ωB97M-V_kJ_per_mol": 28.4}, "other_saddles_or_held_points": {"about": "These are the structures' own B3LYP-D4 energies, with no thermal terms, above the reactants' complex. None is on the paths above.", "list": [{"between": ["the reactants' complex", "an adduct"], "is_a_saddle": true, "energy_kJ_per_mol": 77.1, "changing_bonds_ang": ["Si–O 2.22", "O–H 1.06", "O–H 1.43"]}, {"between": ["intermediate 2", "an adduct"], "is_a_saddle": true, "energy_kJ_per_mol": 120.8, "changing_bonds_ang": ["O–H 1.23", "O–H 1.19"]}]}, "starts_in_the_search": 10337, "series": ["Si–OSi(OH)₃, with OH or F on the centre, in which what changes is the number of F groups on the centre", "M(OH)₂F–OM(OH)₃, in which what changes is the element M", "Si(OH)₂F–OSi(OH)₃ with each etchant"], "structures_ang": {"the separate cluster": ["O -1.373 -2.008 1.056", "Si -1.193 -0.834 -0.059", "O -0.459 -1.336 -1.431", "O -2.723 -0.322 -0.278", "O -0.245 0.373 0.488", "Si 1.176 1.127 0.499", "O 1.483 1.993 -0.837", "O 2.341 0.025 0.709", "F 1.125 2.130 1.755", "H -0.593 -2.498 1.358", "H -0.848 -2.066 -1.935", "H -2.898 0.391 -0.910", "H 0.929 2.752 -1.075", "H 3.277 0.275 0.660"], "the reactants' complex": ["O 1.414 -0.415 3.450", "Si 0.759 -0.585 1.971", "O 1.985 -0.426 0.891", "O 0.086 -2.050 1.801", "O -0.338 0.594 1.691", "Si -1.639 1.140 0.908", "O -3.004 0.345 1.263", "O -1.420 1.148 -0.704", "F -1.875 2.636 1.426", "O -2.017 -1.985 0.073", "S -1.993 -2.205 -1.383", "O -2.908 -3.219 -1.848", "O -0.619 -2.400 -1.867", "O -2.529 -0.859 -2.033", "O 2.639 2.113 0.276", "O 1.480 -0.925 -1.619", "O 0.951 1.589 -1.792", "H 0.846 -0.444 4.235", "H 2.328 0.496 0.736", "H -0.653 -2.146 1.153", "H 1.595 1.935 -1.122", "H -2.103 -0.057 -1.602", "H 2.348 2.775 0.924", "H -3.008 -0.589 0.970", "H 3.569 2.323 0.094", "H -0.538 1.385 -1.114", "H 1.257 0.043 -1.851", "H 0.631 -1.478 -1.702", "H 1.721 -0.879 -0.637", "H 1.036 2.138 -2.587"], "saddle 1": ["O 1.718 1.464 -0.929", "Si 1.014 0.592 -2.150", "O 1.665 1.169 -3.531", "O 1.474 -0.956 -1.979", "O -0.588 0.848 -2.178", "Si -1.923 0.707 -1.218", "O -3.011 -0.489 -1.501", "O -1.938 1.567 0.222", "F -2.807 1.850 -2.047", "O 0.415 -2.572 0.190", "S -0.856 -1.898 0.485", "O -2.021 -2.641 0.026", "O -0.954 -1.637 1.976", "O -0.801 -0.542 -0.158", "O 1.879 0.837 1.591", "O 2.581 -1.565 1.563", "O -0.764 0.739 2.360", "H 1.663 2.433 -0.976", "H 1.239 0.967 -4.378", "H 1.135 -1.510 -1.248", "H -1.148 1.065 3.192", "H -0.879 -0.446 2.246", "H 0.964 0.895 1.968", "H -2.843 -1.359 -1.091", "H 2.180 -0.176 1.625", "H -2.424 2.406 0.199", "H 1.812 1.091 0.611", "H 2.641 -1.961 2.447", "H 1.845 -2.037 1.106", "H -1.266 1.156 1.575"], "intermediate 1": ["O 2.134 0.810 -1.328", "Si 1.053 0.293 -2.479", "O 1.494 0.809 -3.964", "O 1.063 -1.322 -2.641", "O -0.359 0.969 -2.052", "Si -1.532 0.850 -0.892", "O -2.862 -0.093 -1.089", "O -1.178 1.569 0.621", "F -2.330 2.224 -1.413", "O 0.397 -2.801 -0.354", "S -0.667 -2.032 0.287", "O -2.014 -2.498 -0.046", "O -0.468 -1.995 1.771", "O -0.518 -0.593 -0.181", "O 1.485 1.426 1.118", "O 1.832 -0.625 2.538", "O -1.471 0.127 2.744", "H 3.070 0.575 -1.432", "H 1.491 1.760 -4.148", "H 0.890 -1.887 -1.856", "H -2.411 0.023 2.984", "H -1.107 -0.791 2.421", "H 0.498 1.547 1.030", "H -2.775 -1.028 -0.812", "H 1.644 0.573 1.711", "H -1.524 2.472 0.714", "H 1.810 1.205 0.184", "H 1.106 -1.246 2.303", "H 2.657 -1.085 2.316", "H -1.411 0.764 1.944"], "saddle 2": ["O 0.996 -0.545 -2.553", "Si -0.372 0.144 -1.980", "O 0.170 1.644 -1.559", "O -1.500 0.124 -3.148", "O -0.845 -0.675 -0.625", "Si -2.145 -0.016 0.618", "O -2.576 -1.572 0.946", "O -2.655 0.910 -0.660", "F -3.290 0.581 1.680", "O -0.843 0.686 1.455", "S -0.111 0.465 2.827", "O 0.175 -0.970 2.914", "O 1.112 1.269 2.664", "O -0.965 0.944 3.892", "O 2.119 1.605 0.313", "O 2.952 -0.675 -0.537", "O 0.813 -2.022 0.523", "H 0.946 -1.398 -3.012", "H -0.497 2.310 -1.325", "H -2.403 0.338 -2.859", "H 0.688 -1.755 1.472", "H 1.710 1.475 1.241", "H 1.371 1.733 -0.343", "H -2.142 -2.260 0.422", "H 2.564 0.723 0.040", "H -3.364 1.543 -0.473", "H -0.028 -1.349 -0.106", "H 2.532 -0.681 -1.425", "H 3.889 -0.896 -0.661", "H 1.703 -1.683 0.260"], "intermediate 2": ["O 0.935 -0.343 -2.482", "Si -0.549 0.059 -1.906", "O -0.615 1.648 -1.631", "O -1.640 -0.447 -2.992", "O -0.743 -0.723 -0.431", "Si -2.301 -0.604 0.784", "O -1.762 -2.063 1.315", "O -3.122 -0.336 -0.623", "F -3.654 -0.549 1.761", "O -1.659 0.792 1.475", "S -0.291 1.357 2.021", "O 0.490 0.217 2.495", "O 0.339 2.021 0.866", "O -0.667 2.284 3.065", "O 3.016 1.877 0.338", "O 3.005 -0.358 -0.794", "O 1.391 -1.657 0.762", "H 1.025 -1.126 -3.050", "H -0.292 1.940 -0.743", "H -2.542 -0.521 -2.628", "H 1.477 -2.570 1.080", "H 2.062 2.011 0.559", "H 3.258 2.611 -0.248", "H -2.272 -2.438 2.049", "H 3.055 0.598 -0.349", "H -4.063 -0.129 -0.521", "H 0.046 -1.228 -0.049", "H 2.347 -0.286 -1.544", "H 2.523 -0.951 -0.127", "H 1.203 -1.087 1.547"], "saddle 3": ["O 0.981 -0.313 -2.599", "Si -0.483 0.057 -1.934", "O -0.499 1.644 -1.604", "O -1.632 -0.345 -3.011", "O -0.676 -0.798 -0.535", "Si -2.449 -0.571 0.886", "O -1.826 -1.993 1.379", "O -3.172 -0.411 -0.573", "F -3.758 -0.454 1.866", "O -1.690 0.822 1.374", "S -0.342 1.333 2.044", "O 0.379 0.156 2.512", "O 0.352 2.028 0.950", "O -0.769 2.222 3.101", "O 3.010 1.872 0.296", "O 3.000 -0.372 -0.830", "O 1.480 -1.660 0.807", "H 1.056 -1.108 -3.153", "H -0.206 1.902 -0.698", "H -2.514 -0.456 -2.614", "H 1.629 -2.548 1.168", "H 2.070 1.990 0.573", "H 3.202 2.613 -0.300", "H -2.255 -2.394 2.152", "H 3.046 0.588 -0.400", "H -4.116 -0.186 -0.554", "H 0.097 -1.269 -0.126", "H 2.353 -0.314 -1.591", "H 2.525 -0.955 -0.143", "H 1.206 -1.079 1.556"], "the products' complex": ["O -1.145 3.304 -2.796", "Si -0.543 2.350 -1.624", "O -1.571 2.468 -0.339", "O 0.975 2.828 -1.297", "O -0.516 0.761 -2.004", "Si 1.783 -1.679 -0.472", "O 0.404 -2.457 -0.160", "O 1.680 -0.728 -1.758", "F 2.967 -2.710 -0.775", "O 0.492 -0.159 2.285", "S 1.821 0.278 1.823", "O 1.751 1.453 0.974", "O 2.795 0.342 2.883", "O 2.348 -0.916 0.889", "O -1.818 0.384 1.210", "O -1.942 -1.194 -0.795", "O -0.205 -2.890 2.336", "H -0.613 3.507 -3.581", "H -1.832 3.338 0.004", "H 1.411 2.349 -0.559", "H 0.187 -2.727 0.790", "H 0.882 -0.147 -1.891", "H -1.189 -1.819 -0.670", "H -0.912 0.202 1.623", "H -1.958 -0.321 0.477", "H -1.746 1.258 0.708", "H -2.722 -1.717 -1.037", "H -1.208 0.123 -1.699", "H 0.385 -3.490 2.819", "H 0.038 -1.990 2.635"]}, "run_times": ["search by a learned potential (OrbMol-v2) plus a model of solvation (30 atoms): 841 s on 32 vCPUs (AMD EPYC).", "convergence of saddles, with the descents to their ends, by B3LYP-D4 in C-PCM water, in PySCF, 6 runs (30 atoms): 1,018 to 2,835 s each on 16 vCPUs (AMD EPYC, Intel Xeon).", "relaxation of the lowest candidates by B3LYP-D4 in C-PCM water, in PySCF, 4 runs (30 atoms): 586 to 850 s each on 16 vCPUs (AMD EPYC, Intel Xeon).", "vibrations by B3LYP-D4 in C-PCM water, in PySCF, 7 runs (30 atoms): 1,073 to 1,536 s each on 32 vCPUs (AMD EPYC, Intel Xeon).", "def2-TZVPD single points in PySCF, in four functionals in SMD water, and in ωB97M-V also in C-PCM and a vacuum, 10 runs (30 atoms): 987 to 1,490 s each on 8 vCPUs (AMD EPYC, Intel Xeon).", "search by a learned potential (OrbMol-v2) plus a model of solvation, 3 runs (12 to 16 atoms): 89 to 403 s each on 16 vCPUs (AMD EPYC, Intel Xeon).", "relaxation of the lowest candidates by B3LYP-D4 in C-PCM water, in PySCF (14 atoms): 283 s on 8 vCPUs (AMD EPYC).", "vibrations by B3LYP-D4 in C-PCM water, in PySCF, 3 runs (12 to 16 atoms): 108 to 191 s each on 16 vCPUs (AMD EPYC, Intel Xeon).", "relaxation of the lowest candidates by B3LYP-D4 in C-PCM water, in PySCF, 4 runs (7 to 16 atoms): 51 to 214 s each on 4 vCPUs (AMD EPYC).", "search by a learned potential (OrbMol-v2) plus a model of solvation, 2 runs (7 to 9 atoms): 141 to 208 s each on 4 vCPUs (AMD EPYC).", "vibrations by B3LYP-D4 in C-PCM water, in PySCF, 2 runs (7 to 9 atoms): 62 to 86 s each on 4 vCPUs (AMD EPYC).", "def2-TZVPD single points in PySCF, in four functionals in SMD water, and in ωB97M-V also in C-PCM and a vacuum, 5 runs (7 to 16 atoms): 83 to 279 s each on 4 vCPUs (AMD EPYC, Intel Xeon)."]}